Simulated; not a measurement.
{"guest": "Cl", "face": "NiSi(111)", "about": "Cl in place of Si, from the face inwards. That bears on whether it gathers at the face of a growing film of NiSi, or is buried in it. The face was cut from the crystal with a = 5.16, b = 3.36, c = 5.60 Å, with Ni and Si outermost.", "method": "Plane-wave PAW DFT in VASP 6.6.1, with its usual datasets at 450 eV. rev-vdW-DF2 made the structures, from the proposals of the learned potential PET-MAD. RPBE, BEEF-vdW and r²SCAN+rVV10 are single points on those, with all lengths scaled to each one's own lattice. The face is an ideal one, in a small cell with no other defect, and energies are electronic unless they say otherwise. The slab is Ni36Si40, 10.7 Å thick with its lowest 26 atoms held, in a cell of 0.77 nm² by 24.3 Å. Its k-mesh is 2×3 shifted for structures and 4×5 shifted for energies, which are extrapolated from a Gaussian smearing of 0.2 eV, and have a dipole correction. The slab's runs have no spin, and each state was tested for a magnet from one start in rev-vdW-DF2. As the clean slab relaxed, an atom moved by 0.33 Å from the ideal cut. Against rev-vdW-DF2's, lengths are +1.0% in RPBE, +0.5% in BEEF-vdW, -0.8% in r²SCAN+rVV10. The guest is counted from HCl less ½ H2, in the gas, and the atom that it replaces from solid Si, which needn't be in equilibrium with this compound.", "search": "One Si atom was replaced in each of 4 of its planes. At each site, PET-MAD relaxed 32 starts up to 1.5 Å off the site, and DFT the lowest one or two that stayed within 2.4 Å of it and left the other atoms on theirs. Any structure in which whole planes of the film had slid was set aside, even if lower, since these values are for the unfaulted film. The guest may be lower between the atoms, on top of the face, or where a neighbour has filled the site, none of which is sought here, and nor is any barrier.", "known_errors": ["Our check against measurements, mostly quoted ones, had only lone atoms in pure metals, with no halogen and only two on a lattice site. It added the interstitials' zero-point energies. For the deepest H's energy against the enthalpy of solution in the bulk, in 14 cases (H), rev-vdW-DF2 was off by a mean 0.11 eV (24% of their mean size), and by 21% in the changes between them, which met our mark. The first figure is 42% in RPBE, 52% in BEEF-vdW and 23% in r²SCAN+rVV10. For the face's state against the deepest, beside the enthalpy of segregation, in 15 cases (C, S, Si and H), rev-vdW-DF2 was off by a mean 0.29 eV (23% of their mean size), and by 56% in the changes between them, which missed our mark. The first figure is 25% in RPBE, 25% in BEEF-vdW and 30% in r²SCAN+rVV10. Those on a lattice site were off by 0.70 eV (50%) and 0.75 eV (79%), against measurements that we had marked beforehand as weak.", "In random samples, the differences between a case's states and tops moved by a mean 0.01 eV (1% of their mean size) and at most 0.10 eV, in 174 cases, with two more k-points each way in rev-vdW-DF2. Lone atoms' formation energies then moved by a mean 0.01 eV (1% of their mean size) and at most 0.14 eV, in 171 cases. The Bader charges' grid wasn't tested.", "Our DFT code, a second code with its own datasets, differed on the energies between states and tops by a mean 0.02 eV (1% of their mean size) and at most 0.14 eV, in 122 cases, and in r²SCAN+rVV10 by a mean 0.02 eV (1% of their mean size) and at most 0.15 eV, in 122 cases. It didn't repeat the formation energies.", "On lattice sites, a larger slab moved those differences in rev-vdW-DF2 by a mean 0.11 eV (13% of their mean size) and at most 0.53 eV, in 18 cases, and the formation energies by a mean 0.09 eV (5% of their mean size) and at most 0.59 eV, in 20 cases.", "Between the atoms, a larger slab moved those differences in rev-vdW-DF2 by a mean 0.08 eV (4% of their mean size) and at most 0.37 eV, in 9 cases, and the formation energies by a mean 0.05 eV (4% of their mean size) and at most 0.20 eV, in 9 cases.", "With three times the starts, on the same potential, 1 of 119 states and 1 of 15 tops were new or over 0.05 eV lower."], "sites": [{"site_under_the_outermost_atoms_Å": 0.0, "the_guest_lies": "in the site", "formation_energy_eV": {"rev-vdW-DF2": 0.24, "RPBE": 0.68, "BEEF-vdW": 0.29, "r²SCAN+rVV10": 0.28, "range": "0.44 eV, 118% of their mean size", "signs": "agree"}, "energy_over_that_at_4.9_Å_eV": {"rev-vdW-DF2": -2.67, "RPBE": -2.82, "BEEF-vdW": -2.85, "r²SCAN+rVV10": -2.91, "range": "0.24 eV, 9% of their mean size", "signs": "agree"}, "in_rev-vdW-DF2": {"move_off_the_site_Å": 0.57, "height_over_the_clean_face's_outermost_atoms_Å": 0.41, "nearest_neighbours_Å": {"Ni": [2.31, 2.42, 2.72, 2.8]}, "bader_charge_e": -0.5, "largest_move_of_a_film_atom_Å": 0.18, "it_and_its_neighbours_Å": "Cl 0.00 0.00 0.41; Ni 0.42 -2.05 -0.57; Ni 1.60 0.12 -1.40; Ni -0.82 1.54 -1.68; Ni -2.72 0.11 -0.23"}}, {"site_under_the_outermost_atoms_Å": 0.3, "the_guest_lies": "beside or over the vacancy, rather than in it", "formation_energy_eV": {"rev-vdW-DF2": 0.01, "RPBE": 0.32, "BEEF-vdW": -0.04, "r²SCAN+rVV10": -0.03, "range": "0.36 eV, of values near zero", "signs": "differ"}, "energy_over_that_at_4.9_Å_eV": {"rev-vdW-DF2": -2.9, "RPBE": -3.18, "BEEF-vdW": -3.17, "r²SCAN+rVV10": -3.22, "range": "0.32 eV, 10% of their mean size", "signs": "agree"}, "in_rev-vdW-DF2": {"move_off_the_site_Å": 1.35, "height_over_the_clean_face's_outermost_atoms_Å": 0.92, "nearest_neighbours_Å": {"Ni": [2.23, 2.24]}, "bader_charge_e": -0.49, "largest_move_of_a_film_atom_Å": 0.18, "it_and_its_neighbours_Å": "Cl 0.00 0.00 0.92; Ni 1.89 0.28 -0.24; Ni -0.29 1.74 -0.46"}}, {"site_under_the_outermost_atoms_Å": 2.5, "the_guest_lies": "in the site", "formation_energy_eV": {"rev-vdW-DF2": 2.97, "RPBE": 3.58, "BEEF-vdW": 3.2, "r²SCAN+rVV10": 3.25, "range": "0.61 eV, 19% of their mean size", "signs": "agree"}, "energy_over_that_at_4.9_Å_eV": {"rev-vdW-DF2": 0.05, "RPBE": 0.07, "BEEF-vdW": 0.06, "r²SCAN+rVV10": 0.05, "range": "0.02 eV, of values near zero", "signs": "agree"}, "in_rev-vdW-DF2": {"move_off_the_site_Å": 0.14, "height_over_the_clean_face's_outermost_atoms_Å": -2.47, "nearest_neighbours_Å": {"Ni": [2.3, 2.4, 2.42, 2.42, 2.5, 2.54]}, "bader_charge_e": -0.5, "largest_move_of_a_film_atom_Å": 0.28, "it_and_its_neighbours_Å": "Cl 0.00 0.00 -2.47; Ni 1.66 0.01 -4.07; Ni -0.78 1.46 -4.22; Ni 0.63 -2.28 -2.96; Ni -0.39 0.21 -0.09; Ni 1.52 1.69 -1.44; Ni -2.53 0.06 -2.63"}}, {"site_under_the_outermost_atoms_Å": 4.9, "the_guest_lies": "in the site", "formation_energy_eV": {"rev-vdW-DF2": 2.92, "RPBE": 3.5, "BEEF-vdW": 3.13, "r²SCAN+rVV10": 3.19, "range": "0.58 eV, 18% of their mean size", "signs": "agree"}, "in_rev-vdW-DF2": {"move_off_the_site_Å": 0.15, "height_over_the_clean_face's_outermost_atoms_Å": -4.96, "nearest_neighbours_Å": {"Ni": [2.26, 2.37, 2.38, 2.44, 2.5, 2.54]}, "bader_charge_e": -0.51, "largest_move_of_a_film_atom_Å": 0.16, "it_and_its_neighbours_Å": "Cl 0.00 0.00 -4.96; Ni 1.68 -0.02 -6.48; Ni 1.52 1.61 -4.09; Ni -0.75 1.41 -6.72; Ni 0.65 -2.30 -5.44; Ni -0.25 0.17 -2.48; Ni -2.53 0.00 -5.14"}}], "doubts": ["Some of these results are doubtful; see the notes after them."], "notes_on_the_results": {"doubts": ["The state at 0.0 Å isn't the lowest that was found. A structure with the guest over 2.4 Å from the site lies 0.34 eV lower, in rev-vdW-DF2 on the structures' mesh, and such structures weren't sought for themselves."]}, "run_times": ["rev-vdW-DF2 single points on a crystal at several volumes in VASP, 2 runs (2 to 8 atoms): 395 to 1,259 s each on 16 vCPUs (AMD EPYC).", "RPBE single points on a crystal at several volumes in VASP, 2 runs (2 to 8 atoms): 23 to 200 s each on 16 vCPUs (AMD EPYC).", "BEEF-vdW single points on a crystal at several volumes in VASP, 2 runs (2 to 8 atoms): 395 to 592 s each on 16 vCPUs (AMD EPYC).", "r²SCAN+rVV10 single points on a crystal at several volumes in VASP, 2 runs (2 to 8 atoms): 367 to 719 s each on 16 vCPUs (AMD EPYC).", "a search with the learned potential PET-MAD, 5 runs (76 atoms): 39 to 121 s each on 16 vCPUs (AMD EPYC).", "rev-vdW-DF2 relaxation of a slab in VASP, with the learned potential PET-MAD choosing the steps, 8 runs (76 atoms): 451 to 860 s each on 16 vCPUs (AMD EPYC, Intel Xeon).", "rev-vdW-DF2 single point on a slab in VASP, with Bader's charges by critic2, 5 runs (76 atoms): 623 to 1,374 s each on 16 vCPUs (AMD EPYC, Intel Xeon).", "RPBE, BEEF-vdW and r²SCAN+rVV10 single points on a slab in VASP, 5 runs (76 atoms): 3,126 to 6,112 s each on 16 vCPUs (AMD EPYC, Intel Xeon).", "rev-vdW-DF2 test for spin in VASP, 5 runs (76 atoms): 1,560 to 4,757 s each on 16 vCPUs (AMD EPYC, Intel Xeon).", "rev-vdW-DF2 relaxation of a molecule, and its single points in four functionals, in VASP, 2 runs (2 atoms): 132 to 182 s each on 16 vCPUs (AMD EPYC)."]}